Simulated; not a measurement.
{"fragment": "Al(N(CH3)2)3", "formula": "AlC6H18N3", "face": "IrAl(110)", "about": "Part of a network of reactions for the thermal atomic layer deposition of IrAl on itself. The slab was cut from the crystal at rev-vdW-DF2's lattice (a = 3.006 Å), and is 6.5 Å thick, with its lowest 50% of atoms held and Al and Ir outermost. In rev-vdW-DF2 it had the lowest surface energy, by only 1 to 3%, of 8 endings of 5 low-index faces that aren't polar, each in its smallest cell, at chemical potentials midway between those of the film's equilibria with its two neighbouring solids. In rev-vdW-DF2's tests of this slab with Cl, CO and an adatom, a finer k-mesh than the energies' moved an energy of adsorption by up to 0.04 eV (2.2%), a wider cell (where the site was the same) by 0.02 eV (1.0%), and more held layers by 0.08 eV (4.1%), where the percentages are of those energies' mean size.", "method": "Plane-wave PAW DFT. rev-vdW-DF2 made the structures and vibrations, from starts that learned potentials proposed, and r²SCAN+rVV10, optB88-vdW and RPBE are single points on those structures. optB88-vdW is close kin to rev-vdW-DF2, so their agreement shows little, and RPBE has no dispersion, so it binds large fragments too weakly. A star marks what is adsorbed. Each fragment is alone in its cell on a clean face, where a film that grows is crowded and rough. Energies are electronic, with no zero-point energy unless they say so. The slab is Al56Ir56, with its lowest 56 atoms held, in a cell of 1.79 nm² by 25 Å, with a dipole correction. Its k-mesh is 2×2 shifted for structures and 2×2 shifted for energies, which are extrapolated from a Gaussian smearing of 0.2 eV. Each energy had a search for lower electronic states. rev-vdW-DF2's also tested for a magnet, and the other methods have spin only where it found one. Free molecules and solids were relaxed in rev-vdW-DF2 too, in cells and meshes of their own, and each method has one cutoff for them and the slab. Atoms count as bonded within 1.22 times the sum of their covalent radii plus 0.1 Å, and hollows of different stacking aren't told apart. Wavenumbers are with the slab held still, so by the reduced mass the stretch of a bond to one of its atoms is too low, by up to about half where that atom is much the lighter.", "search": "The learned potential PET-MAD relaxed 112 starts, which were made by bringing the free molecule down onto the face, and as that could put its centre on the slab, 72 more that were docked. It then tried 96 changes to the lowest. Another learned potential relaxed 144 more starts. DFT relaxed 4 of the proposed structures.", "known_errors": ["Against 9 binding energies of H, O and small molecules on Ru, Rh and Ir, derived from measurements, the mean absolute error was 0.33 eV (29% of the mean size) in rev-vdW-DF2, 0.49 (43%) in r²SCAN+rVV10, 0.33 (29%) in optB88-vdW and 0.29 (25%) in RPBE. In rev-vdW-DF2, all of them were too strong. RPBE's error is mostly that of NH₃ and two alkanes, which it binds too weakly or not at all. In rev-vdW-DF2, 7 differences between them of over 0.2 eV (0.61 on average) were 25% off, and 100% had the right sign. So rev-vdW-DF2 missed our pass mark (0.2 eV and 25%, with differences under 50% off and 85% right in sign). Trends between faces are barely tested. No measured case had a halogen, a precursor or a large ligand, or was on Mo or a compound.", "In all 26 whole reactions that were checked against tabulated enthalpies (of metal halides, carbonyls and RuO₄), all four methods put the way from the gaseous precursor to the film too far uphill, by a mean 1.6 to 1.9 eV a molecule (47% to 57% of the mean size). Their spread doesn't show this error, and how it's shared among the steps is unknown.", "A random 75 early fragments were searched again, about three times as hard and from another seed. In rev-vdW-DF2 that found a state over 0.1 eV lower (3% of a mean formation energy) in 6 of them, by at most 0.8 eV. The larger ones among them had had about 50 to 65 starts on PET-MAD, where later ones have 112."], "adsorption_energy_eV": {"reaction": "Al(N(CH3)2)3(g) → Al(N(CH3)2)3*", "rev-vdW-DF2": -2.97, "r²SCAN+rVV10": -3.18, "optB88-vdW": -3.14, "RPBE": -1.1, "range": "2.08 eV, 80% of their mean size (0.21 eV without RPBE)", "signs": "agree"}, "formation_energy_eV": {"reaction": "Al(solid) + 6 CH4(g) + 3 NH3(g) → Al(N(CH3)2)3* + 7.5 H2(g)", "rev-vdW-DF2": 2.0, "r²SCAN+rVV10": 2.54, "optB88-vdW": 1.49, "RPBE": 5.36, "range": "3.87 eV, 136% of their mean size (1.05 eV without RPBE)", "signs": "agree"}, "desorption": {"about": "Whole, by detailed balance with an ideal gas, assuming that every collision sticks with no barrier, on 15 sites a nm². It may react sooner. The adsorbate's atoms vibrate harmonically on a rigid slab, with imaginary modes and those under 50 cm⁻¹ raised to that, which understates the entropy of what is loosely bound.", "°C": [200, 300, 400], "rev-vdW-DF2_zero_point_change_on_adsorbing_eV": 0.03, "free_energy_of_adsorption_at_10_Pa_eV": {"rev-vdW-DF2": [-1.45, -1.14, -0.83], "r²SCAN+rVV10": [-1.66, -1.35, -1.05], "optB88-vdW": [-1.62, -1.31, -1.01], "RPBE": [0.42, 0.73, 1.03]}, "log10_rate_constant_per_s": {"rev-vdW-DF2": [-11.6, -6.3, -2.5], "r²SCAN+rVV10": [-13.9, -8.1, -4.1], "optB88-vdW": [-13.5, -7.8, -3.8], "RPBE": [8.3, 10.2, 11.5], "range": [22.2, 18.3, 15.6], "range_without_RPBE": [2.3, 1.8, 1.6]}}, "in_rev-vdW-DF2": {"bonded": "Al to 2 Al and 1 Ir; N to 1 Al (×2)", "bonds_to_the_slab_Å": {"Al1–Ir(s)": [2.47], "Al1–Al(s)": [2.95, 2.95], "N6–Al(s)": [2.04], "N24–Al(s)": [2.04]}, "own_bonds_Å": {"Al1–N6": 2.01, "C2–N6": 1.49, "N6–C7": 1.48, "Al1–N15": 1.83, "C11–N15": 1.45, "N15–C16": 1.44, "Al1–N24": 2.01, "C20–N24": 1.49, "N24–C25": 1.48}, "bader_charge_e": -0.15, "bader_charges_e": {"Al1": 2.32, "C2": 0.29, "N6": -1.47, "C7": 0.29, "C11": 0.35, "N15": -1.35, "C16": 0.35, "C20": 0.29, "N24": -1.47, "C25": 0.29}, "work_function_eV": {"clean": 5.18, "with_it": 4.5}, "d_band_centre_of_the_bonded_atoms_when_clean_eV": -1.7, "largest_move_of_a_slab_atom_Å": 0.46, "wavenumbers_cm-1": "44 59 69 73 94 133 140 161 180 191 199 206 207 232 234 239 263 264 267 276 288 336 358 362 378 432 459 480 496 578 874 878 963 1014 1017 1051 1069 1074 1077 1084 1089 1108 1136 1138 1157 1197 1199 1229 1378 1379 1379 1382 1403 1405 1409 1410 1415 1418 1427 1434 1435 1440 1448 1450 1459 1465 2790 2830 2838 2846 2852 2886 2890 2906 2907 2940 2942 2946 2966 2968 2982 2997 2999 3000", "poses_and_their_eV_above_it_on_the_structures_mesh": [["Al to 2 Al and 1 Ir; N to 1 Al (×2)", 0.0], ["Al to 2 Al and 1 Ir; N to 1 Al (×2)", 0.1], ["Al to 1 Al and 2 Ir; N to 1 Ir; N to 1 Al", 0.34], ["Al to 1 Al and 2 Ir; N to 1 Ir (×2)", 0.76]], "structure_Å": "Al1 0.00 0.00 2.22; C2 -1.42 2.33 3.16; H3 -2.27 1.76 2.75; H4 -1.34 2.11 4.24; H5 -1.64 3.41 3.03; N6 -0.16 1.99 2.45; C7 0.93 2.76 3.08; H8 0.71 3.84 3.03; H9 1.88 2.58 2.56; H10 1.05 2.48 4.14; C11 -0.77 -0.54 4.89; H12 -0.57 -1.49 5.43; H13 -1.61 -0.05 5.43; H14 0.12 0.10 5.01; N15 -1.08 -0.76 3.49; C16 -2.24 -1.60 3.32; H17 -3.15 -1.16 3.79; H18 -2.10 -2.61 3.78; H19 -2.47 -1.76 2.25; C20 1.71 -2.13 3.16; H21 0.88 -2.72 2.75; H22 2.64 -2.71 3.02; H23 1.53 -1.98 4.23; N24 1.81 -0.82 2.45; C25 2.91 -0.06 3.09; H26 3.86 -0.63 3.04; H27 3.07 0.89 2.57; H28 2.69 0.14 4.15; Al(s) 2.10 -1.09 0.46; Al(s) -0.33 2.34 0.45; Ir(s) -0.34 -0.24 -0.22"}, "run_times": ["a search for a fragment's poses with the learned potential PET-MAD (140 atoms): 1,999 s on 16 vCPUs (AMD EPYC).", "relaxations with a learned potential, and not DFT (140 atoms): 53 s on one shared H100.", "rev-vdW-DF2 relaxation of a slab, 5 runs (112 to 140 atoms): 81 to 1,616 s each on 16 vCPUs (AMD EPYC, Intel Xeon).", "rev-vdW-DF2 single point on a slab, with a search for lower electronic states, 3 runs (112 to 140 atoms): 57 to 543 s each on 16 vCPUs (AMD EPYC).", "r²SCAN+rVV10 single point on a slab, with a search for lower electronic states, 2 runs (112 to 140 atoms): 200 to 245 s each on 16 vCPUs (AMD EPYC).", "optB88-vdW single point on a slab, with a search for lower electronic states, 2 runs (112 to 140 atoms): 71 to 75 s each on 16 vCPUs (AMD EPYC).", "RPBE single point on a slab, with a search for lower electronic states, 2 runs (112 to 140 atoms): 50 to 133 s each on 16 vCPUs (AMD EPYC, Intel Xeon).", "rev-vdW-DF2 force constants of an adsorbate by finite differences in the DFT code, 5 runs (140 atoms): 801 to 2,469 s each on 16 vCPUs (AMD EPYC, Intel Xeon)."]}